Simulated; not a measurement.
{"formula": "W2Fe3Ir4", "space_group": "C2/m", "property": "plasma frequency and Fermi velocity", "method": {"name": "r²SCAN", "program": "The DFT code and BoltzTraP2 26.3.1", "known_error": "In our tests on 28 metals, its plasma frequencies missed the measured ones by 13% in the median and were mostly too high, most of all in the magnets Fe and FeSn, at 1.7 and 2.6 times the measured."}, "notes": ["BoltzTraP2 interpolated the bands from 3989 irreducible k-points. The sums over the Fermi surface are at 300 K, without spin–orbit coupling. The plasma frequency is Drude's, unscreened. All electrons are taken to have one mean free path λ, which isn't calculated. Correlations that make electrons heavier are left out.", "These are the figures of the magnetic order that is given, and can change much with that order.", "The remaining notes are on the crystal's structure and ground state.", "r²SCAN puts the magnetic metals Cr, Fe and Co too low in energy beside many of their compounds, so one that has been made can seem unstable, most of all where that element is among its competing phases.", "r²SCAN can give a metal moments that are too large, or that the real one lacks, and can choose the wrong order."], "values": {"plasma_frequency_eV": 4.31, "rms_fermi_velocity_1e5_m_per_s": 3.93, "resistivity_times_mean_free_path_1e-16_ohm_m2": 11.5, "lowest_plasma_frequency_eV": 3.5, "highest_plasma_frequency_eV": 4.71, "resistivity_times_mean_free_path_along_best_axis_1e-16_ohm_m2": 9.58, "resistivity_times_mean_free_path_along_worst_axis_1e-16_ohm_m2": 17.3, "spin_polarisation_of_current_percent": 1}, "structure": {"cell": {"a": 8.526, "b": 3.799, "c": 8.066, "beta": 107.17}, "sites": [["W", "4i", 0.3334, 0, 0.7796], ["Fe", "2a", 0, 0, 0], ["Fe", "4i", 0.3349, 0, 0.4438], ["Ir", "4i", 0.0045, 0, 0.3375], ["Ir", "4i", 0.3354, 0, 0.1117]], "relaxed_in": "r²SCAN", "starting_structure": "a calculated one from the Alexandria database"}, "ground_state": {"method": "r²SCAN", "program": "dft", "energy_above_hull_meV_per_atom": 102, "magnetic_order": "ferromagnetic"}, "notes_on_the_results": {"notes": ["The plasma frequency is 4.71 eV at 8° from the normal to the ab plane, 4.62 along b and 3.50 at 8° from a, with a root mean square of 4.31.", "The resistivity times λ is 9.58 × 10⁻¹⁶ Ω m² along b, 10.1 at 8° from c and 17.3 at 8° from the normal to the bc plane, with a harmonic mean of 11.5.", "The mean plasma frequency is 3.07 eV for the majority spin and 3.03 eV for the minority spin, which add in squares. In these sums the two spins have 0.23 and 0.41 states per eV and atom, with root-mean-square velocities of 4.69 and 3.44 × 10⁵ m/s. With one relaxation time, the current's spin polarisation is 1%, in favour of the majority spin."]}, "run_times": {"this_property": ["r²SCAN single point with band energies, 17 runs (9 atoms, 784 k-points, spin-polarised): from 19 s (bands at 259 k-points) to 38 s (bands at 499 k-points) on 16 vCPUs (AMD EPYC), summing to 7.7 min.", "BoltzTraP2, band interpolation and Boltzmann transport, 3 runs (9 atoms): from 9 s (16 bands, 164 irreducible k-points) to 21 s (16 bands, 1,214 irreducible k-points) on 4 vCPUs (AMD EPYC), summing to 43 s.", "BoltzTraP2, band interpolation and Boltzmann transport (9 atoms, 15 bands, 3,989 irreducible k-points): 46 s on 32 vCPUs (AMD EPYC).", "Together these used 2.5 vCPU-hours."]}}